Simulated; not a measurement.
{"formula": "La2RhPdP2O2", "space_group": "P-4m2", "property": "electric field gradients and quadrupole couplings", "method": {"name": "r²SCAN", "program": "dft", "known_error": "In our tests on 74 crystals, 83 quadrupole couplings of various elements lay typically 10% from the measured ones, and within 25% four times in five, though small ones can be far off."}, "notes": ["The gradients are for atoms at rest. Vzz is the tensor's principal value of largest size. A coupling is the size of eQVzz/h, for the isotope's tabulated quadrupole moment Q (Stone, IAEA, INDC(NDS)-0833, 2021). A site's number counts its element's sites in the structure's order."], "caution": "Some of these results are doubtful; see the notes after them.", "values": {"sites": {"La": {"Vzz_1e21_V_per_m2": 6.58, "asymmetry": 0.15, "Vzz_axis": "along c", "isotope": "139La", "quadrupole_coupling_size_MHz": 32.8, "highest_NQR_line_MHz": 7.01}, "Rh": {"Vzz_1e21_V_per_m2": 3.3, "asymmetry": 0.0}, "Pd": {"Vzz_1e21_V_per_m2": null}, "P": {"Vzz_1e21_V_per_m2": 1.15, "asymmetry": 0.91}, "O1": {"Vzz_1e21_V_per_m2": 0.76, "asymmetry": 0.0, "isotope": "17O", "quadrupole_coupling_size_MHz": 0.472, "highest_NQR_line_MHz": 0.142}, "O2": {"Vzz_1e21_V_per_m2": 0.75, "asymmetry": 0.0, "isotope": "17O", "quadrupole_coupling_size_MHz": 0.467, "highest_NQR_line_MHz": 0.14}}}, "structure": {"cell": {"a": 4.12, "c": 8.381}, "sites": [["La", "2g", 0, 0.5, 0.357], ["Rh", "1a", 0, 0, 0], ["Pd", "1b", 0.5, 0.5, 0], ["P", "2g", 0, 0.5, 0.8597], ["O", "1c", 0.5, 0.5, 0.5], ["O", "1d", 0, 0, 0.5]], "relaxed_in": "r²SCAN", "starting_structure": "a calculated one from the Open Quantum Materials Database"}, "ground_state": {"method": "r²SCAN", "program": "dft", "energy_above_hull_meV_per_atom": 25, "magnetic_order": "none"}, "notes_on_the_results": {"notes": ["In 10²¹ V/m², Vzz comes out as +6.27 (asymmetry 0.00) at Pd. That isn't given as a value, since it's what is left of large parts that cancel, on which our codes have disagreed.", "At Rh, P, O1 and O2, a coarser mesh of k-points may change the gradient by up to a quarter, or by 0.04 × 10²¹ V/m² where it is small.", "Where the asymmetry is near 1, Vzz's sign and axis say little."]}, "run_times": {"this_property": ["r²SCAN single point with electric field gradients (8 atoms, 2,744 k-points): 20 s on 16 vCPUs (AMD EPYC).", "r²SCAN single point with electric field gradients (8 atoms, 1,280 k-points): 31 s on 4 vCPUs (AMD EPYC).", "Together these used 7.4 vCPU-minutes."]}}